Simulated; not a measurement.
{"formula": "ZnMnO(PO4)", "space_group": "C2/c", "property": "refractive index and optical absorption", "method": {"name": "r²SCAN+U by independent particles, moved to HSE06's gap, without excitons, local fields, phonons or spin–orbit coupling", "program": "dft", "known_error": "We have no test on magnets, and in our tests on 54 other crystals with direct gaps over 1.2 eV, it missed the refractive index measured below the gap by 3% on average."}, "notes": ["The onsets share the error of HSE06's gap. In our tests on 44 magnetic insulators of 3d metals, HSE06 missed the measured gap, mostly an edge of absorption, by 0.7 eV on average, and was usually too wide.", "The remaining notes are on the crystal's structure and ground state.", "In our tests on oxides, the gap in r²SCAN with a U missed measured ones by 0.5 eV on average, and was about as often too wide as too narrow.", "r²SCAN+U can choose the wrong magnetic order, or give one to a crystal that really has none."], "caution": "Some of these results are doubtful; see the notes after them.", "structure": {"cell": {"a": 7.172, "b": 8.32, "c": 6.834, "beta": 117.61}, "sites": [["Zn", "4e", 0, 0.3109, 0.25], ["Mn", "4a", 0, 0, 0], ["P", "4e", 0, 0.6339, 0.25], ["O", "4e", 0, 0.0851, 0.25], ["O", "8f", 0.0171, 0.2617, 0.5751], ["O", "8f", 0.1847, 0.4898, 0.8542]], "relaxed_in": "r²SCAN+U (U = 1.7 eV on Mn)", "starting_structure": "a calculated one from the Materials Project"}, "values": {"refractive_index_at_long_wavelengths": 1.86, "electronic_permittivity": 3.47, "refractive_index_at_589_nm": 1.91, "refractive_index_at_589_nm_by_polarisation": {"along b": 1.83, "nearly perpendicular to the bc plane": 1.87, "at 3° from c": 2.03}, "birefringence_at_long_wavelengths": 0.166, "birefringence_at_589_nm": 0.206, "abbe_number": 21, "onset_of_direct_absorption_at_1_per_μm_eV": 3.48, "onset_above_band_gap_eV": 0.71, "onset_of_direct_absorption_at_10_per_μm_eV": 4.26, "direct_absorption_at_589_nm_per_μm": 0, "efficiency_of_an_ideal_solar_cell_0.5_μm_thick_by_direct_absorption_percent": 1.1}, "ground_state": {"method": "r²SCAN+U", "program": "dft", "energy_above_hull_meV_per_atom": 25, "magnetic_order": "antiferromagnetic"}, "notes_on_the_results": {"notes": ["Every transition is moved up by 1.46 eV, which makes the least direct gap 2.77 eV, as in HSE06. That is also its band gap.", "The transition across r²SCAN+U's least direct gap is forbidden or nearly so: its Kane energy 2|p|²/m is under 0.01 eV. No transition at that point up to 3.0 eV higher has a mean Kane energy of 1 eV.", "Direct absorption that is under 1 per μm, but can still matter in a thick piece, begins at the least direct gap of 2.77 eV.", "Some polarisation reaches 1 per μm at 3.47 eV, and at 4.18 eV all of them do, a spread of 0.72 eV. The first polarisation lies nearly perpendicular to the bc plane and the last along b, 90° apart.", "Up to 10 eV, the mean ε₂, smoothed by 0.1 eV, has peaks of 0.74 at 3.6 eV, 2.2 at 4.6 eV and 2.2 at 8.5 eV.", "The mean indices, the absorption, its onsets and the efficiency are from n and k averaged over the three principal polarisations, whose permittivities are the eigenvalues of the complex tensor. The electronic permittivity is the mean of those eigenvalues in the static limit, and so needn't be the mean index squared.", "Sunlight (AM1.5G) offers 3.4 mA/cm² above the band gap of 2.77 eV, of which a film 500 nm thick on a mirror, with no reflection at its front, absorbs 0.5. With only the radiative loss of a perfect absorber with that gap, a film's efficiency would be 1.1%. That is as uncertain as the absorption near the edge.", "The shift exceeds the gap that it corrects, so the strength of the absorption near the edge is uncertain. Where that absorption is strong, the index is uncertain too, even at long wavelengths. In a magnet one shift for all transitions is crude, and those within an ion's own shell, which colour many such crystals, are missing."]}, "run_times": {"this_property": ["HSE06 single point with band energies (32 atoms, 3×3×3 k-mesh, bands at 9 k-points, spin-polarised): 88 s on 16 vCPUs (AMD EPYC).", "r²SCAN+U single point with independent-particle optics, 2 runs (32 atoms, 144 k-points, spin-polarised): 58 s (1 k-point for the optics, 60 empty bands) and 36 min (104 empty bands, k·p interpolation between the k-points) on 16 vCPUs (AMD EPYC).", "Together these used 10 vCPU-hours."]}}